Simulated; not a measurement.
{"formula": "Tl4PbU3O12", "space_group": "Im-3m", "property": "refractive index and optical absorption", "method": {"name": "r²SCAN with spin–orbit coupling, by independent particles, with the shift that would give HSE06's gap without the coupling, and without excitons, local fields or phonons", "program": "dft", "known_error": "In our tests it missed 15 measured gaps of compounds of Tl, Pb or Bi by 0.4 eV on average, mostly too low, and eight refractive indices were 4% too high."}, "notes": ["Each transition is smeared by 0.1 eV, which limits how well an onset is placed.", "The remaining notes are on the crystal's structure and ground state.", "Where empty 5f levels set the gap, that in r²SCAN can be far narrower than a hybrid functional's, and we haven't tested it against measurement.", "With spin–orbit coupling a gap in r²SCAN is usually too narrow, so it needn't be nearer the real one than the gap without."], "caution": "Some of these results are doubtful; see the notes after them.", "values": {"refractive_index_at_long_wavelengths": 2.31, "electronic_permittivity": 5.33, "refractive_index_at_589_nm": 2.41, "abbe_number": 18, "onset_of_direct_absorption_at_1_per_μm_eV": 3.21, "onset_above_band_gap_eV": 0.27, "onset_of_direct_absorption_at_10_per_μm_eV": 3.95, "direct_absorption_at_589_nm_per_μm": 0, "efficiency_of_an_ideal_solar_cell_0.5_μm_thick_by_direct_absorption_percent": 2.1}, "structure": {"cell": {"a": 8.78}, "sites": [["Tl", "8c", 0.25, 0.25, 0.25], ["Pb", "2a", 0, 0, 0], ["U", "6b", 0, 0.5, 0.5], ["O", "12d", 0.25, 0, 0.5], ["O", "12e", 0.2807, 0, 0]], "relaxed_in": "r²SCAN", "starting_structure": "a calculated one from the Alexandria database"}, "ground_state": {"method": "r²SCAN", "program": "dft", "energy_above_hull_meV_per_atom": 3, "magnetic_order": "none"}, "notes_on_the_results": {"notes": ["Every transition is moved up by 1.49 eV, which without the coupling would make the least direct gap 3.34 eV, as in HSE06. The coupling narrows r²SCAN's least direct gap by 0.21 eV, to 1.63 eV, which the shift makes 3.13 eV. It narrows r²SCAN's band gap by 0.26 eV, and the same change turns the 3.21 eV in HSE06 into 2.95 eV. The calculated cell is nearly 4 copies of a smaller one, whose bands it folds together, so the least direct gap here may be an indirect gap of that smaller cell.", "Up to 10 eV, the mean ε₂, smoothed by 0.1 eV, has peaks of 3.2 at 4.2 eV and 7.3 at 7.4 eV.", "Sunlight (AM1.5G) offers 2.2 mA/cm² above the band gap of 2.95 eV, of which a film 500 nm thick on a mirror, with no reflection at its front, absorbs 0.9 by direct transitions. With only the radiative loss of a perfect absorber with that gap, a film's efficiency would be 2.1%.", "Without the coupling, by the same functional and shift, absorption would reach 1 per μm at 3.78 eV, which is 0.57 eV above its band gap of 3.21 eV; the index at 589 nm would be 2.38; the Abbe number would be 19.3; a film's efficiency would be 0.8%.", "With an empty 5f shell, the real absorption can begin far under HSE06's gap. UO₃'s begins about 1 eV under it (Wei et al., Chem. Sci. 16, 6744, 2025), and uranyl salts absorb from 2.5 eV (Skrodzki et al., Sci. Rep. 8, 11629, 2018), though our HSE06 gives UO₂F₂ a gap of 5.0 eV. r²SCAN misplaces the f levels of uranium, so the transitions from or to them are unreliable."]}, "run_times": {"this_property": ["HSE06 single point with band energies (20 atoms, 3×3×3 k-mesh, bands at 3 k-points): 86 s on 16 vCPUs (Intel Xeon).", "r²SCAN+SOC single point with band energies (20 atoms, 3×3×3 k-mesh, with a search for the band edges over many further k-points): 11 s on 16 vCPUs (Intel Xeon).", "r²SCAN+SOC single point with independent-particle optics (20 atoms, 4×4×4 k-mesh, 24×24×24 k-mesh for the optics, 210 empty bands): 1.8 h on 32 vCPUs (Intel Xeon).", "r²SCAN single point with independent-particle optics (20 atoms, 4×4×4 k-mesh, 24×24×24 k-mesh for the optics, 195 bands): 5.3 min on 16 vCPUs (Intel Xeon).", "r²SCAN single point with independent-particle optics (20 atoms, 4×4×4 k-mesh, 195 bands, k·p interpolation between the k-points): 2.2 min on 4 vCPUs (Intel Xeon).", "Together these used 59 vCPU-hours."]}}